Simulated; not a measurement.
{"material": "amorphous SiO₂/largely crystalline HfO₂ with an oxide layer of 75% Sr and 25% Li", "family": "dipole layers between amorphous silica and largely crystalline hafnia", "design": {"dopant": "Sr", "codopant": "Li", "share": 25}, "added_cations_1e14_per_cm2": {"Li": 1.81, "Sr": 5.44}, "method": "Learned potentials made this structure. NEP89 quenched the two films, and PET-MAD relaxed them, and then, with every mass set to 25 u, melted the middle of the stack at 5000 K, held it at 3200 K for 4.5 ps, cooled it to 1400 K in 9 ps and then to 100 K, and relaxed it. r²SCAN at 500 eV (PAW, Γ point, dipole correction) then relaxed it for up to 12 steps, towards 0.12 eV/Å. Atoms tagged 0 stayed where the potentials put them, and those tagged 2 moved as one body. The undoped stacks' and crystalline oxides' values were calculated beforehand in the DFT code, with the same PAW files. A threshold shift is the vacuum step of a blank, which is the same stack with a layer of HfO₂, less this stack's.", "check_against_measurements": "This method missed its check: for six elements, differences between mean shifts were 0.32 V off, where 0.25 was allowed and predicting no change gives 0.44. That supports a large change's direction, and not its size. The other quantities are unchecked. No measured shift was compared for Li. Measured with Sr alone, in other stacks: the most negative of five caps of unknown dose (Kirsch et al., Applied Physics Letters, 2008), whose shifts were 0.25 to 0.6 V in size (Sivasubramani et al., VLSI Symposium 2007).", "limits": "There is no silicon channel, gate metal or fixed charge, and the layer was put at the interface by hand. The potentials have no explicit long-range electrostatics. PET-MAD's energies favour large dipoles more than r²SCAN's do, so it probably exaggerates differences between layers. The slab's free faces can set its gap. The melt's height is fixed by an assumed volume for each oxide, which the added thickness mostly repeats.", "note": "This is one small glass. Its step scatters from glass to glass by 0.6 to 1.2 V, depending on the layer, so only the mean of many is a prediction. A state's shares are as the DFT code divides it among the atoms, and another division would give other shares.", "zero_of_the_shifts": "The blank only adds HfO₂ to HfO₂, which should shift nothing, yet its vacuum step lies 0.26 ± 0.05 V from that of the stack with no layer, for an unknown cause. So the zero of these shifts is unsure by about that much, and those from the blank were mostly more negative than the measured ones.", "threshold_shift_of_all_cells_V": {"mean": -1.219, "standard_error": 0.075, "cells": 128, "mean_from_the_stack_with_no_layer": -0.954}, "r2SCAN": {"vacuum_step_hafnia_less_silica_eV": -1.04, "slab_gap_eV": 3.91, "highest_filled_state_shares": {"O": 0.93, "Si": 0.0, "Hf": 0.06, "Sr": 0.01, "Li": 0.0}, "lowest_empty_state_shares": {"O": 0.4, "Si": 0.0, "Hf": 0.6, "Sr": 0.0, "Li": 0.0}, "threshold_shift_V": -0.355, "largest_force_left_eV_per_angstrom": 0.103, "dopants": {"Li": {"effective_coordination_number": 3.21, "oxygen_bond_angstrom": 1.882, "share_of_its_oxygens_on_Si": 0.71, "share_of_its_oxygens_on_Hf": 0.29}, "Sr": {"effective_coordination_number": 4.8, "oxygen_bond_angstrom": 2.538, "share_of_its_oxygens_on_Si": 0.75, "share_of_its_oxygens_on_Hf": 0.33}}, "Si_O_Si_bridges": 41, "oxygens_on_one_Si": 14, "O_O_bonds": 0}, "structure_from_the_learned_potentials": {"cell_angstrom": [10.5, 10.5, 29.0], "elements": "O O Si O Si O O O O O Si Si O O O O O O O Si O O Si O O O O O Si O O O O Si O Si O Si O O Si O O O Si O O O Si O Si Si Si Si Si O O O O O O O O O Si Si Si Si O Si O Si O O O Hf O O O O O O O Hf Hf O O O O O Hf Hf O O O O O O Hf Hf O O Hf O Hf O O Hf Hf O Hf Hf O O Hf O Hf O O Hf O O O O O O Hf O Hf O O Hf O O O Hf O Hf Hf O O Hf Hf O Sr Sr O O O O Sr O O Sr O Li Li Sr Sr", "tags": "111011001000011111000100110010101011101010011011010000000011000001111111212212121112222111212211112111111221122112221222212122221122111211222112111111111111111", "positions_angstrom": [[7.046, 7.267, 16.362], [2.261, 7.029, 11.865], [1.174, 0.75, 9.368], [2.556, 7.418, 8.836], [8.162, 0.766, 11.318], [0.708, 7.252, 16.362], [2.048, 0.667, 8.009], [3.734, 3.728, 6.076], [1.302, 9.661, 9.92], [0.396, 8.59, 7.792], [4.088, 7.032, 8.486], [5.14, 9.681, 6.957], [4.251, 5.845, 7.398], [4.083, 1.661, 12.074], [6.178, 6.173, 11.83], [6.936, 4.486, 9.984], [0.338, 7.304, 10.143], [0.038, 5.411, 11.831], [7.866, 5.01, 7.687], [4.957, 4.532, 6.76], [5.914, 10.472, 8.158], [7.895, 0.094, 9.841], [1.022, 4.642, 8.649], [4.654, 8.32, 7.696], [8.885, 2.204, 10.865], [6.674, 8.489, 10.315], [7.579, 8.41, 7.987], [7.849, 2.363, 8.426], [9.409, 6.127, 12.852], [9.134, 9.117, 5.915], [6.784, 0.998, 12.182], [1.551, 3.405, 7.738], [4.897, 6.436, 9.719], [1.189, 8.236, 9.14], [5.55, 3.062, 13.275], [1.216, 6.217, 11.03], [6.32, 8.452, 13.03], [7.139, 3.821, 8.506], [10.058, 9.25, 14.929], [9.204, 5.132, 5.544], [5.824, 6.246, 16.085], [6.347, 9.361, 5.881], [3.873, 10.435, 6.284], [1.81, 5.104, 9.956], [6.918, 7.714, 11.772], [7.524, 7.031, 5.8], [8.512, 7.237, 12.025], [9.161, 0.003, 12.289], [2.306, 0.413, 6.426], [1.466, 1.62, 10.645], [7.704, 5.474, 6.138], [7.001, 9.549, 8.982], [0.225, 5.644, 5.931], [2.143, 3.384, 6.196], [7.676, 8.526, 6.362], [5.615, 3.677, 7.977], [6.231, 4.824, 5.732], [2.024, 1.841, 5.692], [4.578, 4.211, 11.08], [10.192, 1.147, 8.767], [0.423, 7.21, 5.475], [0.58, 5.734, 7.525], [1.295, 9.807, 5.76], [1.266, 4.502, 5.367], [0.193, 8.676, 6.2], [0.57, 7.994, 14.952], [5.65, 5.287, 10.575], [9.313, 2.399, 9.278], [10.122, 3.834, 9.219], [4.143, 3.296, 12.359], [2.877, 3.995, 13.011], [5.421, 1.383, 13.034], [9.173, 6.956, 21.799], [2.415, 2.924, 17.855], [7.423, 9.709, 23.572], [5.676, 8.42, 23.192], [3.918, 0.194, 19.949], [2.178, 4.436, 21.609], [5.48, 7.852, 18.669], [3.927, 2.026, 23.631], [8.661, 4.895, 13.515], [5.489, 0.203, 17.863], [4.36, 7.054, 16.121], [9.179, 3.177, 23.197], [0.425, 0.592, 22.098], [5.681, 4.428, 21.612], [0.429, 2.026, 23.626], [2.204, 0.436, 17.818], [9.383, 0.346, 17.884], [7.386, 3.082, 19.69], [9.174, 8.421, 23.191], [9.256, 9.588, 19.474], [3.92, 9.71, 23.567], [7.424, 7.268, 23.619], [3.956, 3.037, 19.883], [0.42, 0.378, 19.999], [4.002, 5.607, 19.871], [7.325, 5.611, 19.917], [7.425, 5.837, 22.092], [7.399, 1.591, 17.922], [7.446, 0.394, 19.81], [2.046, 8.46, 14.417], [5.825, 9.601, 19.524], [0.422, 3.105, 19.413], [2.036, 9.73, 19.481], [3.922, 7.27, 23.618], [3.925, 4.466, 23.564], [2.141, 4.202, 19.462], [0.455, 1.864, 17.653], [0.421, 9.711, 23.563], [3.923, 5.839, 22.092], [7.466, 7.004, 18.362], [5.852, 5.352, 14.804], [7.429, 2.024, 23.633], [3.926, 0.592, 22.104], [0.427, 4.467, 23.56], [3.853, 6.717, 18.122], [5.679, 9.679, 21.614], [2.176, 6.959, 21.794], [5.679, 3.174, 23.199], [2.178, 1.706, 21.81], [9.137, 8.161, 17.935], [5.675, 6.952, 21.802], [0.282, 2.352, 15.843], [2.172, 9.682, 21.609], [9.177, 4.431, 21.609], [2.178, 3.178, 23.195], [5.678, 1.703, 21.817], [3.938, 1.697, 18.397], [7.558, 1.444, 16.017], [9.176, 1.707, 21.813], [7.427, 0.589, 22.105], [0.389, 5.569, 19.974], [2.082, 5.674, 18.051], [7.551, 8.434, 19.803], [2.174, 8.422, 23.188], [0.508, 8.362, 19.541], [5.722, 4.172, 19.453], [0.424, 5.841, 22.087], [7.43, 4.465, 23.567], [9.169, 9.682, 21.612], [9.134, 4.148, 19.469], [0.283, 6.805, 18.239], [0.426, 7.271, 23.614], [0.696, 3.03, 12.321], [0.711, 9.246, 12.332], [5.74, 5.489, 17.643], [10.429, 6.963, 13.816], [5.602, 2.764, 17.912], [2.879, 8.384, 18.27], [7.648, 9.969, 14.362], [9.112, 5.604, 18.01], [5.178, 0.422, 14.266], [3.807, 6.473, 13.592], [9.01, 2.903, 17.831], [9.635, 9.463, 16.663], [6.742, 4.734, 13.351], [3.722, 9.59, 15.851], [8.708, 3.561, 15.552]]}, "structure_after_r2SCAN": {"cell_angstrom": [10.5, 10.5, 29.0], "elements": "O O Si O Si O O O O O Si Si O O O O O O O Si O O Si O O O O O Si O O O O Si O Si O Si O O Si O O O Si O O O Si O Si Si Si Si Si O O O O O O O O O Si Si Si Si O Si O Si O O O Hf O O O O O O O Hf Hf O O O O O Hf Hf O O O O O O Hf Hf O O Hf O Hf O O Hf Hf O Hf Hf O O Hf O Hf O O Hf O O O O O O Hf O Hf O O Hf O O O Hf O Hf Hf O O Hf Hf O Sr Sr O O O O Sr O O Sr O Li Li Sr Sr", "tags": "111011001000011111000100110010101011101010011011010000000011000001111111212212121112222111212211112111111221122112221222212122221122111211222112111111111111111", "positions_angstrom": [[7.142, 7.704, 16.225], [2.31, 7.099, 11.801], [1.171, 0.753, 9.363], [2.556, 7.418, 8.836], [8.135, 0.813, 11.298], [0.8, 7.468, 16.242], [2.048, 0.667, 8.009], [3.734, 3.728, 6.076], [1.306, 9.666, 9.898], [0.396, 8.59, 7.792], [4.088, 7.032, 8.486], [5.14, 9.681, 6.957], [4.251, 5.845, 7.398], [4.064, 1.796, 12.124], [6.23, 6.254, 11.811], [6.935, 4.498, 9.983], [0.336, 7.294, 10.121], [0.096, 5.488, 11.883], [7.866, 5.01, 7.687], [4.957, 4.532, 6.76], [5.914, 10.472, 8.158], [7.908, 0.096, 9.836], [1.022, 4.642, 8.649], [4.654, 8.32, 7.696], [8.895, 2.228, 10.85], [6.622, 8.529, 10.282], [7.579, 8.41, 7.987], [7.849, 2.363, 8.426], [9.437, 6.306, 12.786], [9.134, 9.117, 5.915], [6.742, 1.14, 12.096], [1.551, 3.405, 7.738], [4.927, 6.464, 9.704], [1.189, 8.236, 9.14], [5.551, 3.212, 13.295], [1.254, 6.255, 11.018], [6.414, 8.564, 12.993], [7.139, 3.821, 8.506], [10.147, 9.527, 14.864], [9.204, 5.132, 5.544], [5.92, 6.66, 16.002], [6.347, 9.361, 5.881], [3.873, 10.435, 6.284], [1.808, 5.098, 9.964], [6.95, 7.795, 11.734], [7.524, 7.031, 5.8], [8.56, 7.352, 11.878], [9.094, 0.062, 12.314], [2.306, 0.413, 6.426], [1.444, 1.595, 10.668], [7.704, 5.474, 6.138], [7.001, 9.549, 8.982], [0.225, 5.644, 5.931], [2.143, 3.384, 6.196], [7.676, 8.526, 6.362], [5.615, 3.677, 7.977], [6.231, 4.824, 5.732], [2.024, 1.841, 5.692], [4.578, 4.31, 11.1], [10.198, 1.161, 8.755], [0.423, 7.21, 5.475], [0.58, 5.734, 7.525], [1.295, 9.807, 5.76], [1.266, 4.502, 5.367], [0.193, 8.676, 6.2], [0.608, 8.238, 14.863], [5.683, 5.346, 10.583], [9.318, 2.41, 9.27], [10.127, 3.842, 9.216], [4.14, 3.43, 12.392], [2.863, 4.115, 13.034], [5.448, 1.537, 13.023], [9.318, 7.457, 21.708], [2.551, 3.397, 17.776], [7.569, 10.21, 23.481], [5.821, 8.921, 23.102], [4.056, 0.691, 19.848], [2.323, 4.937, 21.518], [5.607, 8.348, 18.578], [4.073, 2.527, 23.54], [8.627, 5.134, 13.47], [5.648, 0.688, 17.798], [4.459, 7.474, 16.053], [9.325, 3.679, 23.106], [0.57, 1.093, 22.007], [5.827, 4.929, 21.521], [0.574, 2.527, 23.535], [2.328, 0.895, 17.708], [9.574, 0.812, 17.805], [7.519, 3.566, 19.628], [9.319, 8.922, 23.1], [9.408, 10.062, 19.377], [4.066, 10.212, 23.476], [7.57, 7.77, 23.528], [4.106, 3.513, 19.785], [0.578, 0.878, 19.904], [4.155, 6.096, 19.799], [7.458, 6.112, 19.825], [7.57, 6.338, 22.002], [7.514, 2.045, 17.849], [7.597, 0.877, 19.715], [2.079, 8.673, 14.292], [5.972, 10.085, 19.444], [0.556, 3.604, 19.325], [2.175, 10.224, 19.391], [4.068, 7.772, 23.528], [4.07, 4.967, 23.473], [2.287, 4.675, 19.382], [0.604, 2.329, 17.591], [0.566, 10.213, 23.472], [4.069, 6.34, 22.002], [7.598, 7.485, 18.254], [5.867, 5.676, 14.787], [7.575, 2.525, 23.542], [4.071, 1.093, 22.014], [0.572, 4.968, 23.469], [3.987, 7.197, 18.062], [5.824, 10.18, 21.523], [2.321, 7.46, 21.704], [5.825, 3.676, 23.108], [2.323, 2.208, 21.719], [9.282, 8.636, 17.819], [5.82, 7.454, 21.711], [0.441, 2.725, 15.75], [2.318, 10.183, 21.518], [9.323, 4.932, 21.518], [2.324, 3.679, 23.104], [5.824, 2.204, 21.726], [4.09, 2.188, 18.292], [7.689, 1.776, 15.962], [9.321, 2.208, 21.722], [7.572, 1.091, 22.015], [0.525, 6.06, 19.888], [2.237, 6.143, 17.993], [7.696, 8.917, 19.687], [2.32, 8.924, 23.097], [0.646, 8.858, 19.443], [5.87, 4.659, 19.377], [0.57, 6.342, 21.996], [7.575, 4.966, 23.476], [9.315, 10.183, 21.521], [9.26, 4.628, 19.383], [0.409, 7.267, 18.171], [0.571, 7.772, 23.524], [0.73, 3.086, 12.338], [0.7, 9.421, 12.264], [5.881, 5.969, 17.578], [10.408, 7.227, 13.73], [5.752, 3.261, 17.814], [2.983, 8.846, 18.174], [7.65, 10.057, 14.398], [9.236, 6.084, 17.941], [5.256, 0.582, 14.269], [3.678, 6.607, 13.674], [9.138, 3.368, 17.749], [9.779, 9.962, 16.564], [6.731, 4.968, 13.357], [3.685, 9.935, 15.782], [8.849, 3.83, 15.442]]}, "run_times": ["melt and quench of 2 cells with the learned potential PET-MAD, 64 runs (159 atoms): 2,457 to 6,247 s each on 4 vCPUs (AMD EPYC, Intel Xeon).", "r²SCAN relaxation, 128 runs (159 atoms): 148 to 805 s each on 16 vCPUs (AMD EPYC, Intel Xeon).", "HSE06 single point, 4 runs (159 atoms): 485 to 818 s each on 16 vCPUs (AMD EPYC, Intel Xeon)."]}